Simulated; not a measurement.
{"formula": "Sr4V2O4(Se2O5)(SeO3)4", "space_group": "Fdd2", "property": "relaxed structure and ground state", "method": {"name": "RPBE", "program": "dft", "in_general": "The crystal is relaxed with density functional theory in a plane-wave PAW code, using RPBE, a GGA functional, with spin. DFT starts from a learned potential's guess (PET-MAD or PET-OMat) where that lies near the starting structure, and from the starting structure too where the guess goes far. A few collinear magnetic orders are tried wherever a moment survives, and the relaxation keeps the starting symmetry unless such an order lowers it. All this is at 0 K, for perfectly ordered crystals, without zero-point energy, spin–orbit coupling, a Hubbard U or long-range dispersion forces."}, "structure": {"cell": {"a": 12.468, "b": 27.026, "c": 13.755}, "sites": [["Sr", "16b", 0.0925, 0.2082, 0], ["Sr", "16b", 0.1262, 0.3709, 0.9671], ["V", "16b", 0.1007, 0.1321, 0.2558], ["Se", "16b", 0.0903, 0.0657, 0.9469], ["Se", "16b", 0.1088, 0.4441, 0.7197], ["Se", "16b", 0.1289, 0.0132, 0.518], ["O", "8a", 0, 0, 0.4543], ["O", "16b", 0.0177, 0.4202, 0.5243], ["O", "16b", 0.0467, 0.4009, 0.7961], ["O", "16b", 0.0363, 0.2126, 0.5387], ["O", "16b", 0.0343, 0.0571, 0.8337], ["O", "16b", 0.0545, 0.1645, 0.1632], ["O", "16b", 0.0915, 0.0388, 0.6254], ["O", "16b", 0.07, 0.1528, 0.3929], ["O", "16b", 0.0841, 0.2055, 0.8022], ["O", "16b", 0.0938, 0.3303, 0.4668], ["O", "16b", 0.0921, 0.371, 0.1792]], "relaxed_in": "RPBE", "starting_structure": "a measured one from the Crystallography Open Database", "before_relaxation": {"space_group": "Fdd2", "cell": {"a": 12.158, "b": 25.161, "c": 12.859}, "sites": [["Sr", "16b", 0.1094, 0.2143, 0], ["Sr", "16b", 0.1212, 0.3794, 0.9769], ["V", "16b", 0.1055, 0.1305, 0.2555], ["Se", "16b", 0.098, 0.061, 0.9578], ["Se", "16b", 0.1099, 0.4502, 0.7235], ["Se", "16b", 0.1206, 0.0255, 0.5062], ["O", "8a", 0, 0, 0.4412], ["O", "16b", 0.0166, 0.4251, 0.53], ["O", "16b", 0.0352, 0.4066, 0.7971], ["O", "16b", 0.0388, 0.2139, 0.5562], ["O", "16b", 0.0476, 0.0522, 0.8357], ["O", "16b", 0.0553, 0.1654, 0.1604], ["O", "16b", 0.0653, 0.0527, 0.6126], ["O", "16b", 0.0691, 0.1548, 0.3994], ["O", "16b", 0.0763, 0.2198, 0.8026], ["O", "16b", 0.0809, 0.3288, 0.4579], ["O", "16b", 0.0894, 0.3703, 0.1901]]}}, "values": {"volume_Å3_per_atom": 17.56, "density_g_per_cm3": 3.62, "formation_energy_eV_per_atom": -1.653, "band_gap_eV": 2.64, "least_direct_gap_eV": 2.64, "magnetic_order": "none"}, "measured": ["Measured at an unlisted temperature: a = 12.158 Å, b = 25.161 Å and c = 12.859 Å (Yeon et al., Inorganic Chemistry, 2011; COD 4327890). The relaxed volume is 17.8% larger. In the measured cell, the relaxed fractional coordinates put the farthest atom 0.51 Å from its measured place. One Sr atom's 7 nearest O in the measured crystal lie at a mean of 2.64 Å, and in the relaxed one the same atoms lie at a mean of 2.70 Å. One Se atom's 3 nearest O in the measured crystal lie at a mean of 1.70 Å, and in the relaxed one the same atoms lie at a mean of 1.74 Å. Either the calculation or the measurement may be at fault, since published coordinates are often much less sure than the cell."], "notes_on_the_results": {"notes": ["Relaxed Sr₄V₂O₄(Se₂O₅)(SeO₃)₄: space group Fdd2, 66 atoms in the primitive cell, 17.56 Å³ per atom, 3.62 g/cm³", "Neighbours: Sr1 has 8 O (7 at 2.58 to 2.89 and 1 at 3.29 Å) [1 more O at 3.55 Å]. Sr2 has 8 O at 2.58 to 3.19 Å [1 more O at 3.66 Å]. V has 5 O (2 at 1.65 and 3 at 1.95 to 2.12 Å, the nearest two 110° apart). Se1, Se2 and Se3 have 3 O at 1.69 to 1.86 Å. O1 has 2 Se at 1.86 Å (124° apart). O2 has 1 Se at 1.76 Å and 1 V at 1.95 Å (Se–O–V 133°). O3 and O8 have 1 Se at 1.75 to 1.77 Å, 1 V at 2.00 to 2.12 Å (Se–O–V 121 to 130°) and 1 Sr at 2.68 to 2.73 Å. O4 has 1 Se at 1.69 Å and 2 Sr at 2.73 and 3.19 Å. O5 has 1 Se at 1.72 Å and 3 Sr (1 at 2.61, 1 at 2.69 and 1 at 3.29 Å). O6 and O10 have 1 V at 1.65 Å and 1 Sr at 2.58 to 2.59 Å. O7 and O9 have 1 Se at 1.69 to 1.70 Å and 2 Sr at 2.58 to 2.89 Å. O11 has 1 Se at 1.73 Å and 3 Sr (1 at 2.68, 1 at 2.75 and 1 at 2.95 Å). The shortest Sr–Se distance is 3.52 Å and Sr–V 3.88 Å.", "DFT ends in this structure both from the starting structure and from a learned potential's guess.", "Formation energy: −1.653 eV per atom, from fcc Sr (space group Fm-3m, ferromagnetic in RPBE, unlike the real metal), bcc V (space group Im-3m), trigonal Se (space group P3_121) and O₂ molecules.", "Magnetism: no moments survive from a start with parallel spins.", "Band gap (RPBE): 2.64 eV, direct, at Γ."]}, "run_times": {"this_calculation": ["The learned potential PET-OMat, first guess at the structure, which DFT may not use (66 atoms): 19 s on 4 vCPUs (AMD EPYC).", "RPBE single point, 3 runs (66 atoms): from 22 s (9 k-points, spin-polarised) to 46 s (32 k-points) on 16 vCPUs, summing to 96 s.", "RPBE relaxation, 3 runs (66 atoms, 9 k-points): from 14 s (2 steps) to 48 s (11 steps) on 16 vCPUs (AMD EPYC), summing to 96 s.", "RPBE single point with band energies, 2 runs (66 atoms, 9 k-points): 19 s (bands at 4 k-points) and 61 s (bands at 40 k-points) on 16 vCPUs (AMD EPYC).", "Together these used 74 vCPU-minutes."]}}